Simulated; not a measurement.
{"formula": "Sr4GaTaO8", "space_group": "Cmmm", "property": "refractive index and optical absorption", "method": {"name": "r²SCAN by independent particles, moved to HSE06's gap, without excitons, local fields, phonons or spin–orbit coupling", "program": "dft", "known_error": "In our tests on 54 crystals with direct gaps over 1.2 eV, it missed the refractive index measured below the gap by 3% on average, while Abbe numbers were about a quarter too high, and absorption near the edge was often only half the measured."}, "notes": ["The onsets share the error of HSE06's gap. In our tests on 35 oxides of early transition metals to which it gave over 4 eV, HSE06's gap was always wider than the measured one, mostly an edge of absorption, by 1.0 eV on average.", "Coordinates of k are in the reciprocal axes of the conventional cell.", "The remaining notes are on the crystal's structure and ground state.", "In a wide-gap oxide of Ti, V, Nb, Ta, Mo or W, the gap in r²SCAN is typically 0 to 15% below the measured edge of absorption, by our tests."], "structure": {"cell": {"a": 5.564, "b": 12.619, "c": 5.555}, "sites": [["Sr", "4i", 0, 0.3515, 0], ["Sr", "4j", 0, 0.1446, 0.5], ["Ga", "2a", 0, 0, 0], ["Ta", "2c", 0.5, 0, 0.5], ["O", "4i", 0, 0.1589, 0], ["O", "4j", 0, 0.34, 0.5], ["O", "8o", 0.2508, 0, 0.2518]], "relaxed_in": "r²SCAN", "starting_structure": "a guess, made by putting other elements into another crystal's structure, and relaxing or resizing it with learned potentials"}, "values": {"refractive_index_at_long_wavelengths": 1.92, "electronic_permittivity": 3.69, "refractive_index_at_589_nm": 1.96, "refractive_index_at_589_nm_by_polarisation": {"along a": 1.96, "along b": 1.96, "along c": 1.95}, "birefringence_at_long_wavelengths": 0.004, "birefringence_at_589_nm": 0.002, "abbe_number": 39, "onset_of_direct_absorption_at_1_per_μm_eV": 5.52, "onset_above_band_gap_eV": 0.35, "onset_of_direct_absorption_at_10_per_μm_eV": 5.69, "direct_absorption_at_589_nm_per_μm": 0, "efficiency_of_an_ideal_solar_cell_0.5_μm_thick_by_direct_absorption_percent": 0.0}, "ground_state": {"method": "r²SCAN", "program": "dft", "energy_above_hull_meV_per_atom": 0, "magnetic_order": "none"}, "notes_on_the_results": {"notes": ["Every transition is moved up by 1.07 eV, which makes the least direct gap 5.43 eV, as in HSE06. The band gap in HSE06 is 5.17 eV, and without phonons nothing is absorbed between the two.", "The transition across r²SCAN's least direct gap, at the zone-boundary point k = (0, 1, 0), is forbidden or nearly so: its Kane energy 2|p|²/m is under 0.01 eV. The first transition at that point whose mean Kane energy is 1 eV or more lies 1.43 eV higher.", "The polarisations' onsets lie close together: their spread, from where one reaches 1 per μm to where all do, is 0.02 eV.", "Up to 12 eV, the mean ε₂, smoothed, has peaks of 2.8 at 6.1 eV, 4.6 at 7.7 eV, 4.4 at 10.6 eV and 3.9 at 11.5 eV."]}, "run_times": {"this_property": ["HSE06 single point with band energies (14 atoms, 36 k-points, bands at 5 k-points): 14 s on 16 vCPUs (AMD EPYC).", "r²SCAN single point with independent-particle optics, 2 runs (14 atoms, 96 k-points): 18 s (1 k-point for the optics, 50 empty bands) and 4.3 min (68 empty bands) on 4 vCPUs (AMD EPYC).", "Together these used 22 vCPU-minutes."]}}